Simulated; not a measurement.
{"conductor": "Ru2Al3 (Os2Al3 type)", "space_group": "I4/mmm (139)", "shape": "a free-standing (110) film", "atoms_in_the_bare_cut's_repeat": "Al6Ru4", "nominal_thickness_nm_at_r²SCAN's_lattice": 0.44, "series": ["The (110) films of Ru2Al3 (Os2Al3 type)"], "about": "The ballistic conductance counts the channels that are open along the current, with the atoms at rest. It's the most that this perfect periodic structure could pass, with ideal contacts, and isn't a resistivity: a real line conducts far less once it's longer than a mean free path, and roughness can scatter its surface's states most.", "method": "Plane-wave PAW DFT in VASP, in r²SCAN, PBEsol, RPBE and PBEsol+SOC, at 450 eV, with the datasets Al and Ru_pv, about 15 Å of vacuum and no dipole correction. The structure is r²SCAN's, and in PBEsol and RPBE it's scaled evenly to that method's own bulk volume, without being relaxed again. PBEsol+SOC adds spin–orbit coupling to PBEsol's converged potential, without further self-consistency. The self-consistent run, which gives the work function, has a Gaussian smearing of 0.06 eV, and k-points that span 60 Å or more. In its fixed potential we took the bands and their slopes at 744 k-points in r²SCAN, on a mesh that is 3 times as fine near the Fermi level. Our own script then continued each level linearly across its cell of that mesh, found the chemical potential at 300 K, and averaged the number of open channels over the electrons' energies. The bulk's values are calculated likewise, along the same direction. The nominal thickness is that of a layer that holds the conductor's atoms at the bulk's mean volume for an atom. The excess energy is at 0 K, over as much of the bulk crystal as its atoms make. 1 fΩ m² is 10⁻¹⁵ Ω m², and one quantum is 77.5 µS.", "structure_found_by": "It's a flat cut through the crystal. It keeps r²SCAN's bulk lattice along its plane, in the shortest repeat. PBEsol relaxed all its atoms, both as cut and from a shaken start with no symmetry. The shaken one ended no lower, to within 5 meV, so r²SCAN then relaxed the other. Longer repeats and other packings weren't searched, so it needn't be the lowest form, and a real film might reconstruct or break up. r²SCAN's relaxation has 0.1 eV of smearing, and k-points that span 40 Å or more. With those it also tried a start with parallel moments and one with mixed signs. The cell is 0.014 eV lower with moments, so it was relaxed again with them, and the other methods start from those. Each method's final run also started from larger moments, whose state is taken, with no further relaxation, if it's over 3 meV lower. Another magnetic order may be lower still.", "tests": "Our sums gave free electrons' exact conductance within 1% in one, two and three dimensions, but they can miscount at a node or a small gap, usually upwards, unless the mesh there is very fine. Several metals' bulk conductances are within about 1% of those that a second code, our DFT code, gave by another method, and CoSi's and CuAl2's within 3%. A finer mesh moved most tested bulks' by at most about 1%. In seven films, of Cu, Ru, Mo, NiAl, MoP, CoSi and NbAs, a cutoff of 600 eV, 5 Å more vacuum, denser k-points or a finer mesh for the bands moved r²SCAN's conductance by at most 1.1%, its excess energy by 0.4% and its work function by 0.03 eV (0.7%). ", "lab_check": "The conductance hasn't been checked against measurements. The work functions missed our check, on 24 clean faces of ten elements, in films of 1.5 nm or more, against Derry, Kern and Worth's recommended values (as arXiv:1902.07811 quotes them). On average r²SCAN's were 0.28 eV (5.9%) off, PBEsol's 0.20 eV (4.2%) and RPBE's 0.41 eV (8.7%), mostly too low, where our mark was 5%. Their changes between faces were 38 to 43% off, against a mark of 35%, though about 89% had the right sign.", "doubts": ["Some of these results are doubtful; see the notes after them."], "results": {"r²SCAN": {"ballistic_conductance_along": {"[1-10]": {"in_quanta_of_2e2_over_h_per_nm_of_width": 5.08, "per_area_of_the_cross_section_per_fOhm_m2": 0.904, "the_bulk's_per_fOhm_m2": 0.514, "over_the_bulk's": 1.76, "quanta_with_the_chemical_potential_shifted_by_eV": {"-0.2": 5.19, "-0.1": 4.83, "+0.1": 4.75, "+0.2": 4.71}, "percent_in_the_up_spin": 46, "conductivity_over_the_bulk's_if_all_states_had_one_lifetime": 1.21}, "[1-1-1]": {"in_quanta_of_2e2_over_h_per_nm_of_width": 4.05, "per_area_of_the_cross_section_per_fOhm_m2": 0.722, "the_bulk's_per_fOhm_m2": 0.327, "over_the_bulk's": 2.21, "quanta_with_the_chemical_potential_shifted_by_eV": {"-0.2": 4.02, "-0.1": 3.94, "+0.1": 3.54, "+0.2": 2.9}, "percent_in_the_up_spin": 44, "conductivity_over_the_bulk's_if_all_states_had_one_lifetime": 1.95}}, "density_of_states_at_the_chemical_potential_per_eV_and_atom_of_the_conductor": 0.741, "the_bulk's_density_of_states": 0.234, "work_function_eV": 4.67, "excess_energy_eV_per_atom": 0.891, "excess_energy_per_nominal_surface_J_m2": 2.3, "moments_in_the_atoms'_spheres_muB": {"least": -0.01, "most": 0.37, "sum": 1.46}}, "PBEsol": {"lengths_scaled_by": 0.9988, "ballistic_conductance_along": {"[1-10]": {"in_quanta_of_2e2_over_h_per_nm_of_width": 5.11, "per_area_of_the_cross_section_per_fOhm_m2": 0.912, "the_bulk's_per_fOhm_m2": 0.518, "over_the_bulk's": 1.76, "quanta_with_the_chemical_potential_shifted_by_eV": {"-0.2": 6.12, "-0.1": 6.12, "+0.1": 5.09, "+0.2": 4.54}, "conductivity_over_the_bulk's_if_all_states_had_one_lifetime": 1.15}, "[1-1-1]": {"in_quanta_of_2e2_over_h_per_nm_of_width": 3.36, "per_area_of_the_cross_section_per_fOhm_m2": 0.599, "the_bulk's_per_fOhm_m2": 0.331, "over_the_bulk's": 1.81, "quanta_with_the_chemical_potential_shifted_by_eV": {"-0.2": 5.11, "-0.1": 4.44, "+0.1": 3.49, "+0.2": 3.45}, "conductivity_over_the_bulk's_if_all_states_had_one_lifetime": 1.38}}, "density_of_states_at_the_chemical_potential_per_eV_and_atom_of_the_conductor": 0.87, "the_bulk's_density_of_states": 0.255, "work_function_eV": 4.69, "excess_energy_eV_per_atom": 0.913, "excess_energy_per_nominal_surface_J_m2": 2.36, "moments_in_the_atoms'_spheres_muB": "none"}, "RPBE": {"lengths_scaled_by": 1.0128, "ballistic_conductance_along": {"[1-10]": {"in_quanta_of_2e2_over_h_per_nm_of_width": 4.99, "per_area_of_the_cross_section_per_fOhm_m2": 0.878, "the_bulk's_per_fOhm_m2": 0.501, "over_the_bulk's": 1.75, "quanta_with_the_chemical_potential_shifted_by_eV": {"-0.2": 5.91, "-0.1": 5.89, "+0.1": 4.74, "+0.2": 4.45}, "conductivity_over_the_bulk's_if_all_states_had_one_lifetime": 1.17}, "[1-1-1]": {"in_quanta_of_2e2_over_h_per_nm_of_width": 3.23, "per_area_of_the_cross_section_per_fOhm_m2": 0.568, "the_bulk's_per_fOhm_m2": 0.322, "over_the_bulk's": 1.77, "quanta_with_the_chemical_potential_shifted_by_eV": {"-0.2": 4.91, "-0.1": 4.26, "+0.1": 3.18, "+0.2": 3.23}, "conductivity_over_the_bulk's_if_all_states_had_one_lifetime": 1.33}}, "density_of_states_at_the_chemical_potential_per_eV_and_atom_of_the_conductor": 0.891, "the_bulk's_density_of_states": 0.265, "work_function_eV": 4.46, "excess_energy_eV_per_atom": 0.767, "excess_energy_per_nominal_surface_J_m2": 1.93, "moments_in_the_atoms'_spheres_muB": "none"}, "PBEsol+SOC": {"lengths_scaled_by": 0.9988, "ballistic_conductance_along": {"[1-10]": {"in_quanta_of_2e2_over_h_per_nm_of_width": 4.15, "per_area_of_the_cross_section_per_fOhm_m2": 0.739, "the_bulk's_per_fOhm_m2": 0.51, "over_the_bulk's": 1.45, "quanta_with_the_chemical_potential_shifted_by_eV": {"-0.2": 5.62, "-0.1": 5.51, "+0.1": 4.28, "+0.2": 4.36}, "conductivity_over_the_bulk's_if_all_states_had_one_lifetime": 0.995}, "[1-1-1]": {"in_quanta_of_2e2_over_h_per_nm_of_width": 3.08, "per_area_of_the_cross_section_per_fOhm_m2": 0.55, "the_bulk's_per_fOhm_m2": 0.318, "over_the_bulk's": 1.73, "quanta_with_the_chemical_potential_shifted_by_eV": {"-0.2": 4.5, "-0.1": 3.83, "+0.1": 2.86, "+0.2": 3.3}, "conductivity_over_the_bulk's_if_all_states_had_one_lifetime": 1.25}}, "density_of_states_at_the_chemical_potential_per_eV_and_atom_of_the_conductor": 0.804, "the_bulk's_density_of_states": 0.257}}, "agreement_on_the_conductance_per_area": {"[1-10]": {"range_across_methods_as_percent_of_their_mean": 20, "it_is": "above the bulk's in every method"}, "[1-1-1]": {"range_across_methods_as_percent_of_their_mean": 28, "it_is": "above the bulk's in every method"}}, "inside_the_film": {"about": "In r²SCAN. The shares of the conductance along [1-10] weigh each state by its projections on the atoms' spheres, which favour d orbitals.", "layers": 2, "spacings_of_the_top_layers_in_the_bulk_and_here_A": [[2.175, 2.148]], "percent_of_the_conductance_by_layer_from_the_top": [["Al3Ru2", 50.0], ["Al3Ru2", 50.0]]}, "structure_in_r²SCAN": {"repeat_A": [[4.3502, 0.0, 0.0], [2.1751, 7.1392, 0.0]], "currents'_directions": {"[1-10]": [1.0, 0.0, 0.0], "[1-1-1]": [0.291, 0.957, 0.0]}, "atoms_A": [["Ru", 2.175, 5.606, 7.53], ["Ru", 4.35, 1.534, 7.53], ["Al", 2.175, 2.829, 7.468], ["Al", 4.35, 4.31, 7.468], ["Al", 2.175, 0.0, 7.633], ["Ru", 4.35, 5.606, 9.67], ["Ru", 2.175, 1.534, 9.67], ["Al", 4.35, 2.829, 9.732], ["Al", 2.175, 4.31, 9.732], ["Al", 0.0, 0.0, 9.567]], "their_moments_muB": [0.36, 0.36, 0.0, 0.0, -0.01, 0.36, 0.36, 0.0, 0.0, -0.01]}, "notes_on_the_results": {"doubts": ["It has moments in r²SCAN, unlike the bulk in these runs. r²SCAN tends to overestimate a metal's moments, so they may be too large or spurious.", "The methods differ by over half on the largest moment, which is part of their spread."]}, "run_times": ["r²SCAN relaxation of a bulk crystal, in VASP, 2 runs (5 atoms): 352 to 888 s each on 16 vCPUs (Intel Xeon).", "r²SCAN bands of a bulk crystal, in VASP (5 atoms): 6,323 s on 32 vCPUs (AMD EPYC).", "PBEsol relaxation of a bulk crystal, in VASP, 2 runs (5 atoms): 86 to 304 s each on 16 vCPUs (AMD EPYC, Intel Xeon).", "PBEsol bands of a bulk crystal, in VASP (5 atoms): 2,374 s on 32 vCPUs (AMD EPYC).", "RPBE relaxation of a bulk crystal, in VASP, 2 runs (5 atoms): 254 to 398 s each on 16 vCPUs (AMD EPYC).", "RPBE bands of a bulk crystal, in VASP (5 atoms): 2,535 s on 32 vCPUs (AMD EPYC).", "PBEsol bands with spin–orbit coupling of a bulk crystal, in VASP (5 atoms): 25,404 s on 32 vCPUs (AMD EPYC).", "PBEsol relaxation of a film, in VASP, 2 runs (10 atoms): 188 to 258 s each on 16 vCPUs (AMD EPYC, Intel Xeon).", "r²SCAN relaxation of a film, in VASP, 2 runs (10 atoms): 404 to 1,946 s each on 16 vCPUs (AMD EPYC, Intel Xeon).", "r²SCAN single point of a film, in VASP, 3 runs (10 atoms): 496 to 984 s each on 16 vCPUs (AMD EPYC, Intel Xeon).", "r²SCAN bands of a film, in VASP (10 atoms): 20,381 s on 16 vCPUs (AMD EPYC).", "r²SCAN single point of a bulk crystal, in VASP (5 atoms): 2,032 s on 16 vCPUs (AMD EPYC).", "PBEsol bands of a film, in VASP (10 atoms): 4,578 s on 16 vCPUs (Intel Xeon).", "PBEsol single point of a film, in VASP (10 atoms): 439 s on 16 vCPUs (AMD EPYC).", "PBEsol single point of a bulk crystal, in VASP (5 atoms): 258 s on 16 vCPUs (Intel Xeon).", "RPBE bands of a film, in VASP (10 atoms): 8,047 s on 16 vCPUs (AMD EPYC).", "RPBE single point of a film, in VASP (10 atoms): 392 s on 16 vCPUs (AMD EPYC).", "RPBE single point of a bulk crystal, in VASP (5 atoms): 938 s on 16 vCPUs (AMD EPYC).", "PBEsol bands with spin–orbit coupling of a film, in VASP (10 atoms): 14,576 s on 16 vCPUs (AMD EPYC)."]}